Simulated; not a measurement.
{"formula": "SrCu3O4", "space_group": "Pm-3n", "property": "magnetic ground state among collinear orders", "method": {"name": "r²SCAN+U (U = 3 eV on Cu)", "program": "dft", "known_error": "It can choose the wrong order, or give one to a crystal that really has none, and on three antiferromagnets of divalent Cu in our tests, r²SCAN with a U made the strongest coupling 1.3 to 1.9 times the measured one. Its competing phases and elements may have used any of our builds. Put on one zero, their energies agreed within 0.13 meV per atom in nine of ten, but about one magnetic run in fifty ended in another state."}, "notes": ["The moments are spins alone, and a site's is that within a sphere whose radius is about 0.4 of its atom's shortest bond.", "In our tests on ten oxides and oxychlorides of divalent Cu, the gap in r²SCAN with a U missed measured ones by 0.4 eV on average, and was from 1.0 too narrow to 0.4 too wide."], "caution": "Some of these results are doubtful; see the notes after them.", "values": {"magnetic_order": "antiferromagnetic", "kind_of_order_is_decided_in_this_method": true, "net_moment_μB_per_formula_unit": 0.0, "site_moments_μB": {"Cu": [0.58, -0.58], "O": [0.07, -0.07]}, "list_of_orders": [{"order": "spins opposed in 2/3 of the Cu–Cu pairs at 2.84 Å, 2/3 at 3.48 Å and 1/3 at 5.32 Å", "energy_meV_per_magnetic_atom": -67}, {"order": "the ground state's order (spins opposed in 1/3 of the Cu–Cu pairs at 2.84 Å, 2/3 at 3.48 Å and 1/3 at 5.32 Å)", "energy_meV_per_magnetic_atom": -67}, {"order": "spins opposed in half of the Cu–Cu pairs at 2.84 Å, half at 3.48 Å and half at 5.32 Å", "energy_meV_per_magnetic_atom": -63}, {"order": "spins opposed in 1/3 of the Cu–Cu pairs at 2.84 Å, 2/3 at 3.48 Å and 2/3 at 5.32 Å", "energy_meV_per_magnetic_atom": -50}, {"order": "spins opposed in all of the Cu–Cu pairs at 2.84 Å, half at 3.48 Å and half at 5.32 Å", "energy_meV_per_magnetic_atom": -40}, {"order": "parallel spins", "energy_meV_per_magnetic_atom": 0}]}, "structure": {"cell": {"a": 5.68}, "sites": [["Sr", "2a", 0, 0, 0], ["Cu", "6c", 0.25, 0, 0.5], ["O", "8e", 0.25, 0.25, 0.25]], "relaxed_in": "r²SCAN+U (U = 3 eV on Cu)", "starting_structure": "a calculated one from the Alexandria database"}, "ground_state": {"method": "r²SCAN+U", "program": "dft", "energy_above_hull_meV_per_atom": 68}, "notes_on_the_results": {"notes": ["By their coarse meshes of k-points, the list's energies can be several meV off.", "Another structure of this formula, one built by analogy in space group Cmmm, lies 44 meV per atom below the crystal.", "Spins are opposed in 1/3 of the Cu–Cu pairs at 2.84 Å and in 2/3 at 3.48 Å.", "This is the lowest state found from 12 collinear starts. The list's distances and energies, per Cu, are from rougher runs with fewer k-points, on the structure relaxed from parallel spins. With the two compared states relaxed and with the full k-points, this state lies 69 meV per Cu below parallel spins. The order that is lowest in the list has no final run to set against this one, so the pattern of the opposed spins is in doubt. The list leaves out further states, from −44 up. In the list, the state at 0 is a metal.", "In its magnetic order, a distortion shifts atoms by up to 0.02 Å, which is averaged out in the structure that is given.", "The electrons with a U may settle in several states, and this is the lowest that a search found in this cell."]}}